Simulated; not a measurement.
{"formula": "Ca2LaZn2Ga2", "space_group": "R-3m", "property": "orbital make-up of the electronic states", "method": {"name": "r²SCAN, with Löwdin's projections of the states", "program": "our DFT code", "known_error": "In our tests on 61 crystals, our DFT code and VASP agreed within 0.05 eV on a centre and 1 point on a share nine times in ten, but another choice of orbitals often changes a share by 10 to 60% of itself, and typically moves a centre by 0.1 eV, or by 0.3 for an early metal's d and 0.7 for a metal's p."}, "notes": ["Our DFT code projects the states on free atoms' orbitals, made orthogonal by Löwdin's method, and our own script averages over energy, so counts and shares are approximate.", "A shell's centre is the mean energy of the middle 80% of its filled states, over all its element's atoms, and its marks are the means around their 10% and 90% points. Its count includes its share of the bonds, so a formally empty shell has one too.", "In our tests against measurement (in arXiv:1505.05245 and arXiv:2007.11150), r²SCAN put the d states of Zn and Cd 1.6 to 3.2 eV too high.", "Energies are from the Fermi level, and states are counted down to −12 eV, or −17 for La 5d, Zn 3d, Ga 4s and Ga 4p. A shell may have gaps between its marks, so its centre is a mean and needn't be a level. Weight in a distant band can pull a mark far out, and the centre too.", "Densities of states are of both spins, and are converged to about 5%, except beside narrow peaks and in dips. Those at the Fermi level are averaged over about 0.1 eV, so beside a steep edge they take in its tail.", "The rest of the states lies in shells that aren't named, such as most elements' outer s, or in no orbital, as between the atoms. Most metals' empty p shells aren't projected on, so their neighbours' counts and shares take in part of that weight.", "The empty d shell of Ca is projected on for the shares, and not for the counts.", "The d shells of Ca and La are wide enough to take in part of the neighbours' states, so their weight in the filled states and at the Fermi level can be too high.", "The f shell of La is empty in the free atom, so its count is mixed in from other states, and its weight in the filled states and at the Fermi level depends much on the projection."], "values": {"filled_shells": {"La 5d": {"electrons_per_atom": 2.4, "centre_eV": -2.02, "lower_mark_eV": -6.4, "upper_mark_eV": -0.2}, "La 4f": {"electrons_per_atom": 0.1, "centre_eV": -1.36, "lower_mark_eV": -4.8, "upper_mark_eV": -0.2}, "Zn 3d": {"electrons_per_atom": 9.9, "centre_eV": -7.4, "lower_mark_eV": -7.7, "upper_mark_eV": -7.2}, "Ga 4s": {"electrons_per_atom": 1.4, "centre_eV": -6.28, "lower_mark_eV": -8.0, "upper_mark_eV": -2.8}, "Ga 4p": {"electrons_per_atom": 3.3, "centre_eV": -1.75, "lower_mark_eV": -4.8, "upper_mark_eV": -0.5}}, "states_at_the_fermi_level_per_eV_per_atom": 0.48, "mean_states_per_eV_per_atom_in_ranges_from_the_fermi_level": {"−1.5 to 0 eV": 0.6, "−0.3 to 0 eV": 0.49, "0 to 0.3 eV": 0.37, "0 to 1.5 eV": 0.63}, "shares_at_the_fermi_level_percent": {"La 5d": 32, "Ca 3d": 23, "Ga 4p": 21, "La 4f": 2, "Ga 4s": 1, "Zn 3d": 1, "the rest": 20}, "states_at_the_fermi_level_per_eV_per_atom_of_its_element": {"Ca 3d": 0.39, "La 5d": 1.07, "La 4f": 0.073, "Zn 3d": 0.01, "Ga 4s": 0.011, "Ga 4p": 0.36}}, "structure": {"cell": {"a": 4.424, "c": 32.411}, "sites": [["Ca", "6c", 0, 0, 0.1196], ["La", "3a", 0, 0, 0], ["Zn", "6c", 0, 0, 0.3961], ["Ga", "6c", 0, 0, 0.2699]], "relaxed_in": "r²SCAN", "starting_structure": "a calculated one from the Alexandria database"}, "ground_state": {"method": "r²SCAN", "program": "our DFT code", "energy_above_hull_meV_per_atom": 22, "magnetic_order": "none"}, "notes_on_the_results": {"notes": ["Within 1.5 eV of the Fermi level the density of states, per eV and atom and averaged over about 0.1 eV, is highest (1.02) at −0.60 eV. It stays above half of that from −0.97 to −0.38 eV. Within 1.5 eV of the Fermi level it is lowest (0.32) at +0.25 eV."]}, "run_times": {"this_property": ["Our DFT code, r²SCAN single point with density of states, 2 runs (7 atoms, 9×9×9 k-mesh, 17×17×17 k-mesh for the density of states): 32 to 34 s each on 16 vCPUs (AMD EPYC).", "Of these, the runs added for the analysis of the shells (methods run: r²SCAN) used 9.1 vCPU-minutes.", "Of these, the runs added for the analysis of the Fermi level (methods run: r²SCAN) used 8.5 vCPU-minutes.", "A calculation may also rest on runs that weren't added for it."]}}